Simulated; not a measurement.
{"formula": "La4GeCBi", "space_group": "Cmcm", "property": "plasma frequency and Fermi velocity", "method": {"name": "r²SCAN", "program": "The DFT code and BoltzTraP2 26.3.1", "known_error": "In our tests on 28 metals, its plasma frequencies missed the measured ones by 13% in the median and were mostly too high, most of all in the magnets Fe and FeSn, at 1.7 and 2.6 times the measured."}, "notes": ["BoltzTraP2 interpolated the bands from 240 irreducible k-points. The sums over the Fermi surface are at 300 K, without spin–orbit coupling. The plasma frequency is Drude's, unscreened. All electrons are taken to have one mean free path λ, which isn't calculated. Correlations that make electrons heavier are left out.", "These are the figures of the magnetic order that is given, and can change much with that order."], "caution": "The crystal's structure or ground state is in some doubt; see the notes after the results.", "structure": {"cell": {"a": 7.1, "b": 16.947, "c": 7.114}, "sites": [["La", "4c", 0, 0.0686, 0.25], ["La", "4c", 0, 0.4122, 0.25], ["La", "8d", 0.25, 0.25, 0], ["Ge", "4c", 0, 0.8857, 0.25], ["C", "4c", 0, 0.272, 0.25], ["Bi", "4c", 0, 0.6092, 0.25]], "relaxed_in": "r²SCAN", "starting_structure": "a calculated one from the Alexandria database"}, "values": {"plasma_frequency_eV": 1.99, "rms_fermi_velocity_1e5_m_per_s": 3.18, "resistivity_times_mean_free_path_1e-16_ohm_m2": 41.9, "lowest_plasma_frequency_eV": 1.34, "highest_plasma_frequency_eV": 2.4, "resistivity_times_mean_free_path_along_best_axis_1e-16_ohm_m2": 28.9, "resistivity_times_mean_free_path_along_worst_axis_1e-16_ohm_m2": 79.9, "spin_polarisation_of_current_percent": 9}, "ground_state": {"method": "r²SCAN", "program": "dft", "energy_above_hull_meV_per_atom": 89, "magnetic_order": "ferromagnetic", "kind_of_order_is_decided_in_this_method": false}, "notes_on_the_results": {"notes": ["The plasma frequency is 2.40 eV along c, 2.06 along a and 1.34 along b, with a root mean square of 1.99.", "The resistivity times λ is 28.9 × 10⁻¹⁶ Ω m² along c, 41.0 along a and 79.9 along b, with a harmonic mean of 41.9.", "The mean plasma frequency is 1.46 eV for the majority spin and 1.34 eV for the minority spin, which add in squares. In these sums the two spins have 0.30 and 0.15 states per eV and atom, with root-mean-square velocities of 2.87 and 3.71 × 10⁵ m/s. With one relaxation time, the current's spin polarisation is 9%, in favour of the majority spin.", "The remaining notes are on the crystal's structure and ground state.", "The magnetic order is undecided, since a rougher run with opposed spins, which are slight within the atomic spheres, ended near or below parallel spins and wasn't followed up. DFT often gives a metal weak moments that the real one lacks, so this one's may not be real."]}, "run_times": {"this_property": ["r²SCAN single point with band energies, 5 runs (14 atoms, 200 k-points, spin-polarised): from 64 s (bands at 42 k-points) to 4.3 min (bands at 320 k-points) on 16 vCPUs (Intel Xeon), summing to 11 min.", "BoltzTraP2, band interpolation and Boltzmann transport, 3 runs (14 atoms): from 2 s (15 bands, 98 irreducible k-points) to 3 s (13 bands, 42 irreducible k-points) on 4 vCPUs (AMD EPYC), summing to 7 s.", "Together these used 3.0 vCPU-hours."]}}